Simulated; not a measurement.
{"property": "hyperfine couplings of a paramagnetic defect, as ESR and ENDOR would see them", "host": "crystalline InGaZnO₄, with Ga and Zn ordered in rows", "formula": "InGaZnO4", "defect": "Al on a site of Ga next to Zn on a site of Ga", "symbol": "Al_Ga–Zn_Ga", "charge": 0, "spin_S": "1/2", "method": "Every coupling is calculated by DFT, and not measured, in the plane-wave PAW program VASP 6.6.1 (a patched build), with the tensors as in Szász, Hornos, Marsman and Gali (Phys. Rev. B 88, 075202). Each is under its method's name: the screened hybrid HSE06; DD-PBE0, an unscreened hybrid with a share of 1/ε∞ = 0.247 of exact exchange (with ε∞ from r²SCAN in our DFT code); the meta-GGA r²SCAN; or the GGA PBEsol. With less exact exchange a trapped carrier tends to spread further. The cell has 168 sites, on r²SCAN's lattice from our DFT code, with the Γ point alone, a cutoff of 405 eV and the PAW files Al_GW, Ga_d_GW, In_d, O and Zn_GW. The starting structure and the spin came from an earlier search over sites, shapes and spins, in r²SCAN and HSE06 in our DFT code. HSE06 relaxed it at that spin, aiming at forces under 0.05 eV/Å. Each method was then made self-consistent at that one structure and spin, from HSE06's orbitals. The contact term includes VASP's perturbative term for the core's polarisation at O, which VASP finds with a GGA's potential in every method. It leaves out the frozen core's polarisation at Al, Ga, In and Zn. The calculation is scalar-relativistic, with no spin–orbit coupling, and so has no g shift and no orbital term. It has no vibrations either. Nuclear spins, moments and abundances are from EasySpin's table, after Stone (IAEA INDC(NDS)-0658 and 0650). For Zn the quadrupole moment is from Stone's later table (INDC(NDS)-0833).", "lab_check": "For nuclei other than transition-metal guests' own, the method passed its check against 73 measured couplings of 45 centres: HSE06's median error in a coupling's size was 7%, with 65 within 30%. DD-PBE0's was 7%, r²SCAN's 10% and PBEsol's 19%. HSE06's median error in 16 measured quadrupole couplings' sizes was 8%, and 58 of 71 centres had the point group of their source's model. Signs weren't checked, and many of the measured values were read from abstracts or from others' tables. Another 8 measured centres have no finished calculation.", "known_error": "In tests in HSE06 on a few centres, the largest coupling of the atom with the most spin changed by up to 7% in a cell twice as large (5 centres, in SiC, AlN, Si₃N₄ and HfO₂), by up to 3% with a higher cutoff and finer grids (9 centres), and by under 1% when relaxed further (10). In the first two of those tests, weaker couplings changed by up to 11% and 6%. All of those were at the Γ point. For five more centres in smaller cells of InGaZnO₄, In₂O₃ and ZnO, three of them at a mean-value point, the higher cutoff and finer grids changed none by over 4%. In narrower gaps the spin reaches further, and the errors are larger: for Se⁺ in Si, in PBEsol, 512 sites on a mesh changed the nearest Si's coupling by about 20%, and a weaker one by over a factor of two. Each PAW file was tested on a few small radicals or free ions, against all-electron X2C in PySCF in the same functional, with the coupling's operator by our own code. Each isotope below has VASP's error in a for the worst test with s-like spin, and for the worst with pure p or d spin, whose a comes from polarisation alone, where there was such a test. Those errors are percentages of the all-electron HSE06 value, and a positive one lies on the side away from zero. With p or d spin, much of r²SCAN's and PBEsol's difference from HSE06 in a is this error in the core's treatment, so b and the atoms' spins compare the functionals more fairly. The field gradients weren't tested in that way. Quadrupole couplings of B, Zn, Ga, Ge and In may be somewhat off. Searching 61 defects again, with three times the random moves, found a lower state at 7 of their 183 stable charges (4%).", "definitions": "Couplings are for H = S·A·I, with the state's whole spin S, and include the sign of the isotope's magnetic moment. The isotropic part a is the contact term. The axial part b is half of the dipolar principal value of largest size, so an axial tensor has a + 2b along its axis and a − b across it. At g = 2, 28.0 MHz splits a line by 1 mT. Vzz is the electric field gradient's principal value of largest size, and η is |Vxx − Vyy|/|Vzz|. In the methods other than HSE06, b and Vzz are from the principal values whose axes lie nearest to HSE06's. An atom's spin is the net spin, in electrons, of all the space that is nearer to it than to any other atom, so a vacancy's is shared among its neighbours. The parts by angular momentum are those within its PAW sphere, which misses much of a diffuse orbital and can take in some of a neighbour's. Places are in Å from the defect's middle. They and the axes are in the Cartesian frame of the primitive cell below. A small v is a vacancy.", "notes": ["The quadrupole coupling of Al may be somewhat too small, through its PAW file."], "structure_in_HSE06": {"in_words": "One Zn lies on a 5-fold site of Ga, with 4 O at 1.94 to 1.99 Å. One Al lies on a 5-fold site of Ga, with 5 O at 1.81 to 1.93 Å. Those two atoms are 3.29 Å apart.", "atoms_as_element_x_y_z_spin": ["Zn 0.88 0.51 -1.29 0.01", "Al -0.88 -0.51 1.29 -0.01", "O -2.38 0.51 1.17 0.00", "O -0.75 -2.31 1.17 0.00", "O 0.71 0.42 1.23 0.76", "O -0.79 -0.46 3.17 0.05", "O -0.74 -0.43 -0.63 0.11", "O 0.86 0.50 -3.23 0.00", "O 0.82 2.43 -0.82 0.01", "O 2.52 -0.51 -0.82 0.01"]}, "spin_on_all_atoms_by_element": {"HSE06": {"Al": -0.01, "Ga": 0.0, "In": 0.0, "O": 1.01, "Zn": 0.01}, "DD-PBE0": {"Al": -0.01, "Ga": 0.0, "In": 0.0, "O": 1.01, "Zn": 0.01}, "r²SCAN": {"Al": -0.01, "Ga": 0.0, "In": 0.0, "O": 0.96, "Zn": 0.05}, "PBEsol": {"Al": -0.01, "Ga": 0.0, "In": 0.0, "O": 0.91, "Zn": 0.1}}, "isotopes": {"²⁷Al": {"I": "5/2", "γ/2π_MHz/T": 11.103, "Q_barn": 0.1466, "natural_abundance_percent": 100.0, "tests_on_radicals": {"with s-like spin": {"all_electron_a_in_HSE06_MHz": 640, "VASP's_error_percent": {"HSE06": -1, "r²SCAN": -5, "PBEsol": 0}}, "with pure p spin": {"all_electron_a_in_HSE06_MHz": -118, "VASP's_error_percent": {"HSE06": 4, "r²SCAN": 11, "PBEsol": -4}}, "VASP's_error_in_b_in_HSE06_percent": 0}}, "⁶⁷Zn": {"I": "5/2", "γ/2π_MHz/T": 2.669, "Q_barn": 0.122, "natural_abundance_percent": 4.1, "tests_on_radicals": {"with s-like spin": {"all_electron_a_in_HSE06_MHz": 577, "VASP's_error_percent": {"HSE06": -2, "r²SCAN": -1, "PBEsol": 0}}, "VASP's_error_in_b_in_HSE06_percent": 3}}, "¹⁷O": {"I": "5/2", "γ/2π_MHz/T": -5.774, "Q_barn": -0.0256, "natural_abundance_percent": 0.038, "tests_on_radicals": {"with s-like spin": {"all_electron_a_in_HSE06_MHz": -275, "VASP's_error_percent": {"HSE06": 3, "r²SCAN": 15, "PBEsol": 6}}, "with pure p spin": {"all_electron_a_in_HSE06_MHz": -58.8, "VASP's_error_percent": {"HSE06": 5, "r²SCAN": 69, "PBEsol": 19}}, "VASP's_error_in_b_in_HSE06_percent": 2}}, "¹¹⁵In": {"I": "9/2", "γ/2π_MHz/T": 9.386, "Q_barn": 0.77, "natural_abundance_percent": 95.71, "tests_on_radicals": {"with s-like spin": {"all_electron_a_in_HSE06_MHz": 3007, "VASP's_error_percent": {"HSE06": -3, "r²SCAN": 0, "PBEsol": 1}}, "with pure p spin": {"all_electron_a_in_HSE06_MHz": -489, "VASP's_error_percent": {"HSE06": -3, "r²SCAN": 2, "PBEsol": -2}}, "VASP's_error_in_b_in_HSE06_percent": 0}}, "⁶⁹Ga": {"I": "3/2", "γ/2π_MHz/T": 10.248, "Q_barn": 0.171, "natural_abundance_percent": 60.108, "tests_on_radicals": {"with s-like spin": {"all_electron_a_in_HSE06_MHz": 1783, "VASP's_error_percent": {"HSE06": -1, "r²SCAN": -3, "PBEsol": 0}}, "with pure p spin": {"all_electron_a_in_HSE06_MHz": -310, "VASP's_error_percent": {"HSE06": 22, "r²SCAN": 31, "PBEsol": 5}}, "VASP's_error_in_b_in_HSE06_percent": -2}}}, "about_the_shells": "No symmetry was imposed on the runs. The approximate point group has those of the crystal's operations that keep the nearby atoms within 0.07 Å (0.2 Å in a flexible network, if its bonds match), and the main spins and their couplings within 15%, in HSE06 or on a mesh if one was run. Spins and tensors are averaged over it, since the supercell and its k-point often have less symmetry than the defect. Where they split like nuclei by more than that, the group found is too low. A shell is the nuclei of one element that lie about as far from the defect's middle and whose principal values match within about 5% of the largest, by symmetry or by chance. Its values are their mean, and its place, neighbours and axis are those of one of them. Only the defect's own atoms, those with the most spin and the most strongly coupled are given, and none that lies nearly as close to the defect's image in the next cell. The values are for one frozen structure, whose spin can be gathered on fewer atoms than ESR finds. A real centre that hops or tunnels between like distortions shows their average, and one on another of the host's sites may differ.", "approximate_point_group": "Cs", "shells": [{"nucleus": "²⁷Al", "count": 1, "role": "the defect's own", "place_Å": "-0.88 -0.51 1.29", "from_the_nearest_atom_with_the_most_spin_Å": 1.84, "neighbours": "5 O at 1.81 to 1.93 Å", "spin_on_each_atom": {"HSE06": -0.011, "DD-PBE0": -0.011, "r²SCAN": -0.01, "PBEsol": -0.006}, "spin_in_its_sphere_in_HSE06": {"s": -0.003, "p": -0.006, "d": -0.003}, "isotropic_a_MHz": {"HSE06": -26.0, "DD-PBE0": -26.0, "r²SCAN": -21.9, "PBEsol": -16.0}, "axial_b_MHz": {"HSE06": 1.0, "DD-PBE0": 1.01, "r²SCAN": 0.67, "PBEsol": 0.6}, "principal_values_in_HSE06_MHz": [-27.1, -26.9, -24.0], "axis_of_b_in_HSE06": "0.87 0.50 -0.01", "quadrupole_coupling_eQVzz/h_MHz": {"HSE06": 5.27, "DD-PBE0": 5.28, "r²SCAN": 4.1, "PBEsol": 3.68}, "η_in_HSE06": 0.45}, {"nucleus": "⁶⁷Zn", "count": 1, "role": "the defect's own", "place_Å": "0.88 0.51 -1.29", "from_the_nearest_atom_with_the_most_spin_Å": 2.54, "neighbours": "4 O at 1.94 to 1.99 Å", "spin_on_each_atom": {"HSE06": 0.006, "DD-PBE0": 0.006, "r²SCAN": 0.022, "PBEsol": 0.031}, "spin_in_its_sphere_in_HSE06": {"s": -0.005, "p": -0.005, "d": 0.017}, "isotropic_a_MHz": {"HSE06": -18.3, "DD-PBE0": -18.1, "r²SCAN": -18.8, "PBEsol": -11.6}, "axial_b_MHz": {"HSE06": 1.8, "DD-PBE0": 1.8, "r²SCAN": 3.57, "PBEsol": 4.17}, "principal_values_in_HSE06_MHz": [-20.7, -19.4, -14.7], "axis_of_b_in_HSE06": "0.16 0.09 0.98", "quadrupole_coupling_eQVzz/h_MHz": {"HSE06": 6.13, "DD-PBE0": 6.14, "r²SCAN": 6.65, "PBEsol": 6.92}, "η_in_HSE06": 0.16}, {"nucleus": "¹⁷O", "count": 1, "role": "the one with the most spin in HSE06", "place_Å": "0.71 0.42 1.23", "neighbours": "1 Al at 1.84 Å and 2 Zn at 2.09 to 2.10 Å", "spin_on_each_atom": {"HSE06": 0.763, "DD-PBE0": 0.765, "r²SCAN": 0.59, "PBEsol": 0.425}, "spin_in_its_sphere_in_HSE06": {"s": 0.012, "p": 0.63}, "isotropic_a_MHz": {"HSE06": -52.6, "DD-PBE0": -51.5, "r²SCAN": -78.6, "PBEsol": -20.5}, "core's_part_of_a_in_HSE06_MHz": 101, "axial_b_MHz": {"HSE06": -118, "DD-PBE0": -118, "r²SCAN": -92.2, "PBEsol": -64.3}, "principal_values_in_HSE06_MHz": [-288, 65.8, 64.4], "axis_of_b_in_HSE06": "0.07 0.04 1.00", "quadrupole_coupling_eQVzz/h_MHz": {"HSE06": -12.3, "DD-PBE0": -12.4, "r²SCAN": -8.51, "PBEsol": -4.84}, "η_in_HSE06": 0.08}, {"nucleus": "¹⁷O", "count": 1, "place_Å": "-0.74 -0.43 -0.63", "from_the_nearest_atom_with_the_most_spin_Å": 2.51, "neighbours": "1 Al at 1.93 Å and 3 Zn at 1.99 to 2.00 Å", "spin_on_each_atom": {"HSE06": 0.106, "DD-PBE0": 0.106, "r²SCAN": 0.119, "PBEsol": 0.103}, "spin_in_its_sphere_in_HSE06": {"s": 0.003, "p": 0.096}, "isotropic_a_MHz": {"HSE06": -17.2, "DD-PBE0": -17.1, "r²SCAN": -18.7, "PBEsol": -6.71}, "core's_part_of_a_in_HSE06_MHz": 15.7, "axial_b_MHz": {"HSE06": -18.5, "DD-PBE0": -18.4, "r²SCAN": -20.2, "PBEsol": -16.9}, "principal_values_in_HSE06_MHz": [-54.2, 1.33, 1.19], "axis_of_b_in_HSE06": "0.75 0.43 0.50", "quadrupole_coupling_eQVzz/h_MHz": {"HSE06": -2.8, "DD-PBE0": -2.8, "r²SCAN": -3.02, "PBEsol": -2.68}, "η_in_HSE06": 0.01}, {"nucleus": "¹⁷O", "count": 1, "place_Å": "-0.79 -0.46 3.17", "from_the_nearest_atom_with_the_most_spin_Å": 2.6, "neighbours": "1 Al at 1.88 Å and 3 In at 2.23 to 2.27 Å", "spin_on_each_atom": {"HSE06": 0.052, "DD-PBE0": 0.052, "r²SCAN": 0.053, "PBEsol": 0.044}, "spin_in_its_sphere_in_HSE06": {"s": 0.001, "p": 0.048}, "isotropic_a_MHz": {"HSE06": -6.38, "DD-PBE0": -6.34, "r²SCAN": -6.29, "PBEsol": -1.05}, "core's_part_of_a_in_HSE06_MHz": 7.88, "axial_b_MHz": {"HSE06": -9.35, "DD-PBE0": -9.32, "r²SCAN": -9.05, "PBEsol": -7.05}, "principal_values_in_HSE06_MHz": [-25.1, 3.01, 2.93], "axis_of_b_in_HSE06": "0.75 0.43 -0.49", "quadrupole_coupling_eQVzz/h_MHz": {"HSE06": -1.23, "DD-PBE0": -1.23, "r²SCAN": -1.03, "PBEsol": -0.71}, "η_in_HSE06": 0.65}, {"nucleus": "¹¹⁵In", "count": 2, "place_Å": "-2.43 0.50 4.34", "from_the_nearest_atom_with_the_most_spin_Å": 4.42, "neighbours": "6 O at 2.15 to 2.23 Å", "spin_on_each_atom": {"HSE06": 0.0, "DD-PBE0": 0.0, "r²SCAN": 0.0, "PBEsol": 0.0}, "spin_in_its_sphere_in_HSE06": {"s": -0.001, "d": 0.001}, "isotropic_a_MHz": {"HSE06": -14.8, "DD-PBE0": -14.2, "r²SCAN": -16.6, "PBEsol": -10.2}, "axial_b_MHz": {"HSE06": 0.6, "DD-PBE0": 0.6, "r²SCAN": 0.54, "PBEsol": 0.5}, "principal_values_in_HSE06_MHz": [-15.5, -15.3, -13.6], "axis_of_b_in_HSE06": "0.77 -0.38 -0.51", "quadrupole_coupling_eQVzz/h_MHz": {"HSE06": 153, "DD-PBE0": 153, "r²SCAN": 145, "PBEsol": 146}, "η_in_HSE06": 0.91}, {"nucleus": "¹¹⁵In", "count": 1, "place_Å": "0.89 0.51 4.35", "from_the_nearest_atom_with_the_most_spin_Å": 3.12, "neighbours": "6 O at 2.15 to 2.27 Å", "spin_on_each_atom": {"HSE06": -0.003, "DD-PBE0": -0.003, "r²SCAN": -0.002, "PBEsol": -0.001}, "spin_in_its_sphere_in_HSE06": {"s": -0.001, "p": -0.002}, "isotropic_a_MHz": {"HSE06": -13.2, "DD-PBE0": -12.7, "r²SCAN": -17.5, "PBEsol": -20.7}, "axial_b_MHz": {"HSE06": -0.63, "DD-PBE0": -0.63, "r²SCAN": -0.45, "PBEsol": -0.39}, "principal_values_in_HSE06_MHz": [-14.4, -12.7, -12.4], "axis_of_b_in_HSE06": "0.36 0.21 0.91", "quadrupole_coupling_eQVzz/h_MHz": {"HSE06": 198, "DD-PBE0": 197, "r²SCAN": 189, "PBEsol": 192}, "η_in_HSE06": 0.54}, {"nucleus": "⁶⁹Ga", "count": 2, "place_Å": "-0.79 3.35 -1.14", "from_the_nearest_atom_with_the_most_spin_Å": 4.06, "neighbours": "5 O at 1.88 to 2.19 Å", "spin_on_each_atom": {"HSE06": 0.0, "DD-PBE0": 0.0, "r²SCAN": 0.0, "PBEsol": 0.0}, "isotropic_a_MHz": {"HSE06": -4.11, "DD-PBE0": -4.05, "r²SCAN": -4.6, "PBEsol": -5.33}, "axial_b_MHz": {"HSE06": 0.26, "DD-PBE0": 0.26, "r²SCAN": 0.21, "PBEsol": 0.19}, "principal_values_in_HSE06_MHz": [-4.55, -4.18, -3.59], "axis_of_b_in_HSE06": "0.73 -0.55 0.40", "quadrupole_coupling_eQVzz/h_MHz": {"HSE06": 11.6, "DD-PBE0": 11.7, "r²SCAN": 11.1, "PBEsol": 10.3}, "η_in_HSE06": 0.44}], "agreement_between_methods": {"about": "Each is against HSE06. The overlap is 1 − Σ|s − s′|/Σ(|s| + |s′|) over all atoms, and is 1 where their spins are the same. The counts and the mean are over the shells above that have a principal value of 5 MHz or more in HSE06, and the mean is of the changes' sizes, in the principal value whose axis lies nearest to that of HSE06's largest. DD-PBE0 has nearly HSE06's share of exact exchange in this host, so their agreement is little test.", "DD-PBE0": {"overlap_of_the_atoms'_spins": 1.0, "shells_with_the_same_sign_of_a": "7 of 7", "same_strongest_shell": true, "mean_change_in_the_largest_principal_value_percent": 1}, "r²SCAN": {"overlap_of_the_atoms'_spins": 0.83, "shells_with_the_same_sign_of_a": "7 of 7", "same_strongest_shell": true, "mean_change_in_the_largest_principal_value_percent": 13}, "PBEsol": {"overlap_of_the_atoms'_spins": 0.66, "shells_with_the_same_sign_of_a": "7 of 7", "same_strongest_shell": true, "mean_change_in_the_largest_principal_value_percent": 36}}, "host_crystal": {"space_group": "P2/m", "primitive_cell_Å": ["6.6346 0.0248 0.0275", "-1.6479 2.8543 0.0000", "1.6985 0.9806 8.6074"], "supercell_matrix": [[-2, -3, 1], [0, 3, -1], [-1, -3, -1]], "nearest_image_Å": 13.2}, "run_times": ["a rough start in PBEsol or PBEsol+U, an HSE06 relaxation, and the couplings in HSE06 and then in the three other methods, in VASP (168 atoms): 10,537 s on 32 vCPUs (AMD EPYC)."]}